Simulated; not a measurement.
{"subject": "A step of wet etching: the Si–Ge bond of SiH₂(GeH₃)–GeH₃, attacked in water by water, with 6 further water molecules", "context": "The cluster is a free molecule that stands for one site of SiGe, with no lattice to hold it. The etchant is met in rinses and every aqueous bath. Clusters and etchants are crossed systematically, so this needn't be a workable etch, and one step's rate isn't a film's etch rate.", "cluster_smiles": "[GeH3][SiH2:1][GeH3:2]", "etchant_smiles": "[OH2:3]", "numbered_atoms": "1 is the centre, 2 leaves it, and 3 or an atom like it attacks. Protons on N, O, S and halogens are free to move, so the names are of the starting forms.", "total_charge": 0, "method": {"search": "A learned potential (OrbMol-v2), with a correction for the solvent that we fitted to DFT, searched at random for the complexes, intermediates and saddles, with protons passing directly or by way of the other molecules. It kept only paths on which the named etchant breaks the named bond, though a water may bind the centre too, and which leave the cluster's other bonds whole. So an attack by another of the molecules, on another bond or on a capping group may be faster. Most of that search ran on a quicker network that we taught to copy the potential, which then refined the lowest. All structures are closed shells, so no path by way of radicals, or of the solid's own electrons and holes, was searched.", "structures_and_vibrations": "B3LYP-D4 in PySCF, in a C-PCM continuum of water with SMD's radii (but at least 2 Å for metals), then converged the lowest candidates, followed each saddle downhill to both its ends by relaxations in short steps, and gave the vibrations, by differences of its forces. Its basis is def2-SVP on H to F, and def2-TZVP on heavier atoms without the main groups' f functions, with diffuse functions on N, chalcogens and halogens. Every structure, vibration and energy here is from DFT or beyond. ", "energies": "Final energies are single points by PySCF, in the def2-TZVPD basis with density fitting, in SMD's continuum of water at 25 °C, with SMD18's radii for Br and I and at least 2 Å for each metal. Elements past Kr have def2's scalar-relativistic core potentials, and there is no other relativity, no spin–orbit coupling and no counterpoise correction. The second continuum is C-PCM, with 1.2 times the van der Waals radii (1.32 Å for H, and at least 2.4 Å for metals) and no surface tensions. The values in a vacuum are on the same structures. There most ions with two or more negative charges don't bind their last electrons, which only the basis holds in. CCSD(T) is a composite estimate of its basis limit in a vacuum, with ωB97M-V's solvation energy added: Hartree–Fock in quadruple zeta, MP2's correlation extrapolated from triple and quadruple zeta (both by PySCF), and Psi4's DLPNO-CCSD(T) less its local MP2 in triple zeta, with its normal cut-offs, but for a tight one on pairs and looser ones on triples. The bases are jun-cc-pV(n+d)Z for H, B to F and Al to Cl, cc-pwCVnZ for the d block, and aug-cc-pwCVnZ less its highest diffuse shell for the heavier p block, with core potentials from Cu on. The d block's outer cores and the heavier p block's d shells are correlated, and other cores are frozen. On 14 small reactions of ours, the local approximation was 0.014 eV (0.6% of their mean size) from canonical CCSD(T) on average, and at most 0.04 eV (3%), and bound every complex a little too weakly.", "charges_and_bond_orders": "Charges, Wiberg's bond orders (both in intrinsic atomic orbitals) and frontier levels are ωB97M-V's in SMD. Atoms are numbered by their lines in that point's own structure, and angles are in degrees.", "free_energies": "A free energy adds to each method's energy the zero-point and thermal terms of a rigid rotor and harmonic oscillator, with Grimme's free-rotor entropy for soft modes, at 1 mol/L. Each state is the lowest arrangement that was found for it, with no symmetry number or entropy of conformers, so values are for one bond. Changes of conformer and of hydrogen bonds, the moves of protons away from an intermediate's centre or within the reactants' and products' complexes, and a metal's uptake of water are all taken to be fast.", "barriers_and_rates": "The barrier is the largest rise in free energy along the path, from the separate reactants, their complex, or any intermediate that is reached before that rise's top. B3LYP-D4, with estimated thermal terms, judges which minima off the path are so reached. But where such a minimum seemed deep enough to raise the barrier, and its way in lay within about 30 kJ/mol of that top, ωB97M-V at 25 °C settles it for all methods. Every method's barrier is along the path that is lowest by ωB97M-V, which needn't be its own lowest. Rates are Eyring's, with no tunnelling or recrossing. The continuum is that of pure water at 25 °C at every temperature, which is a rough stand-in for a hot or concentrated bath, and its own entropy is counted in the energy. Bringing molecules together costs a gas's entropy here, so a barrier from the separate reactants probably grows too fast with temperature, by roughly 15 kJ/mol in 100 K, and these rates give no reliable activation energy."}, "known_errors": "These calculations missed their check against measurements, in every method. On 31 measured rates of molecules in water, ωB97M-V's barriers are 13 kJ/mol (17%) off on average, which is over a hundredfold in rate. It orders 49 of 53 clearly different pairs of molecules' rates rightly, but its differences are about as far off as the measured ones are large. Against 19 etch rates of Si, Ge and their compounds, each taken as one site's barrier, it's 27 kJ/mol (30%) off, and orders only 16 of 21 clear pairs rightly, so it doesn't predict selectivities. Its 22 activation energies are 30 kJ/mol (51%) too low on average. No molecule tested an oxidation, fluoride's attack on Si, or any bond of Si or Ge but Si–O, and nothing tested HfO₂, ZrO₂, a low-k film or any III–V compound but AlN. For bonds of Ge, ωB97M-V rightly makes SiGe slower than Si in TMAH, but with a barrier 40 kJ/mol (46%) too high. That of Ge in H₂O₂ is 57 (83%) too high, which wrongly makes it slower than Si there, though it really etches far faster. In our own tests, three new searches in place of the one, with an earlier and less thorough way of following them up, moved 102 barriers by 4 kJ/mol (6%) on average, 13 of them by over 10, and by at most 26. Converging and vibrating the structures again in a triple-zeta basis on every atom moved 21 smaller cases' barriers by 1.2 kJ/mol (1.4%) on average, and by at most 4. The forces leave out the grid's response. Adding it, on a finer grid, moved 34 structures' free energies by 0.3 kJ/mol on average (0.4% of a typical barrier), and by at most 3.", "separate_reactants": {"about": "The zero of every level is the cluster alone at 1 mol/L, and the etchant together with its waters at 7.9 mol/L, which is pure water's 55.3 shared among such clusters, each in the continuum.", "cluster": {"centre": "Si2", "centre's_charge": 0.28, "centre's_neighbours": [{"atoms": "Si2–Ge3", "group": "GeH₃, which leaves", "length_ang": 2.39, "bond_order": 1.0, "charge": 0.23}, {"atoms": "Si2–Ge1", "group": "GeH₃", "length_ang": 2.391, "bond_order": 1.0, "charge": 0.23, "angle_from_the_leaving_atom": 111}, {"atoms": "Si2–H7", "group": "H", "length_ang": 1.488, "bond_order": 0.96, "charge": -0.12, "angle_from_the_leaving_atom": 110}, {"atoms": "Si2–H8", "group": "H", "length_ang": 1.488, "bond_order": 0.96, "charge": -0.12, "angle_from_the_leaving_atom": 109}], "highest_filled_eV": -9.557, "lowest_empty_eV": 1.316}, "etchant_with_its_waters": {"molecules": "7 H₂O", "highest_filled_eV": -11.264}}, "mechanism": "associative: the centre takes a new group, and the bond breaks afterwards", "lowest_path_found": [{"point": "the reactants' complex", "molecules": "Ge₂SiH₈ + 7 H₂O", "free_energy_at_25_C_kJ_per_mol": {"ωB97M-V": 23.0, "PBE0-D3(BJ)": 20.6, "r²SCAN-D4": 25.0, "LC-ωPBE-D3(BJ)": 19.4, "ωB97M-V in C-PCM": 39.5}, "energy_without_thermal_terms_by_ωB97M-V_kJ_per_mol": -27.3, "centre": "Si2", "centre's_charge": 0.27, "centre's_neighbours": [{"atoms": "Si2–Ge3", "group": "GeH₃, which leaves", "length_ang": 2.389, "bond_order": 1.0, "charge": 0.23}, {"atoms": "Si2–Ge1", "group": "GeH₃", "length_ang": 2.387, "bond_order": 1.0, "charge": 0.24, "angle_from_the_leaving_atom": 112}, {"atoms": "Si2–H14", "group": "H", "length_ang": 1.48, "bond_order": 0.96, "charge": -0.12, "angle_from_the_leaving_atom": 110}, {"atoms": "Si2–H15", "group": "H", "length_ang": 1.488, "bond_order": 0.96, "charge": -0.11, "angle_from_the_leaving_atom": 109}], "imaginary_modes_counted_as_real_per_cm": ["22i"]}, {"point": "saddle 1", "what": "Between the two ends of its descents, Si2–O5 forms, H27 moves from O5 to O8 and H29 moves from O8 to O9.", "unstable_mode_per_cm": "511i", "that_mode_mostly_changes": ["O9–H29", "O8–H29"], "free_energy_at_25_C_kJ_per_mol": {"ωB97M-V": 95.4, "PBE0-D3(BJ)": 86.2, "r²SCAN-D4": 80.8, "LC-ωPBE-D3(BJ)": 96.9, "ωB97M-V in C-PCM": 100.4}, "energy_without_thermal_terms_by_ωB97M-V_kJ_per_mol": 54.4, "note": "By ωB97M-V, with the thermal terms, it lies under a neighbouring minimum, and so is no barrier from that side.", "centre": "Si2", "centre's_charge": 0.58, "centre's_neighbours": [{"atoms": "Si2–Ge3", "group": "GeH₃, which leaves", "length_ang": 2.392, "bond_order": 0.96, "charge": 0.17}, {"atoms": "Si2–Ge1", "group": "GeH₃", "length_ang": 2.578, "bond_order": 0.71, "charge": -0.03, "angle_from_the_leaving_atom": 91}, {"atoms": "Si2–O5", "group": "OH", "length_ang": 1.898, "bond_order": 0.38, "charge": -0.84, "hydrogen_bonds_accepted": 2, "angle_from_the_leaving_atom": 95}, {"atoms": "Si2–H14", "group": "H", "length_ang": 1.481, "bond_order": 0.89, "charge": -0.17, "angle_from_the_leaving_atom": 120}, {"atoms": "Si2–H15", "group": "H", "length_ang": 1.49, "bond_order": 0.9, "charge": -0.16, "angle_from_the_leaving_atom": 119}], "other_changing_bonds": [{"atoms": "O5–H27", "length_ang": 1.464, "bond_order": 0.23}, {"atoms": "O8–H27", "length_ang": 1.052, "bond_order": 0.61}, {"atoms": "O8–H29", "length_ang": 1.164, "bond_order": 0.47}, {"atoms": "O9–H29", "length_ang": 1.262, "bond_order": 0.38}]}, {"point": "intermediate 1", "what": "an adduct", "molecules": "Ge₂SiH₉O⁻ + H₃O⁺ + 5 H₂O", "free_energy_at_25_C_kJ_per_mol": {"ωB97M-V": 96.0, "PBE0-D3(BJ)": 87.8, "r²SCAN-D4": 85.1, "LC-ωPBE-D3(BJ)": 98.9, "ωB97M-V in C-PCM": 101.8}, "energy_without_thermal_terms_by_ωB97M-V_kJ_per_mol": 46.0, "centre": "Si2", "centre's_charge": 0.59, "centre's_neighbours": [{"atoms": "Si2–Ge3", "group": "GeH₃, which leaves", "length_ang": 2.59, "bond_order": 0.7, "charge": -0.02}, {"atoms": "Si2–Ge1", "group": "GeH₃", "length_ang": 2.395, "bond_order": 0.95, "charge": 0.16, "angle_from_the_leaving_atom": 90}, {"atoms": "Si2–O5", "group": "OH", "length_ang": 1.887, "bond_order": 0.39, "charge": -0.84, "hydrogen_bonds_accepted": 2, "angle_from_the_leaving_atom": 173}, {"atoms": "Si2–H14", "group": "H", "length_ang": 1.488, "bond_order": 0.91, "charge": -0.16, "angle_from_the_leaving_atom": 91}, {"atoms": "Si2–H15", "group": "H", "length_ang": 1.486, "bond_order": 0.89, "charge": -0.17, "angle_from_the_leaving_atom": 86}]}, {"point": "saddle 2", "what": "Between the two ends of its descents, Si2–Ge3 breaks.", "unstable_mode_per_cm": "44i", "that_mode_mostly_changes": ["Si2–Ge3"], "free_energy_at_25_C_kJ_per_mol": {"ωB97M-V": 102.1, "PBE0-D3(BJ)": 100.3, "r²SCAN-D4": 97.3, "LC-ωPBE-D3(BJ)": 115.4, "ωB97M-V in C-PCM": 112.9}, "energy_without_thermal_terms_by_ωB97M-V_kJ_per_mol": 50.5, "centre": "Si2", "centre's_charge": 0.77, "centre's_neighbours": [{"atoms": "Si2–Ge3", "group": "GeH₃, which leaves", "length_ang": 3.146, "bond_order": 0.28, "charge": -0.32}, {"atoms": "Si2–Ge1", "group": "GeH₃", "length_ang": 2.384, "bond_order": 0.97, "charge": 0.19, "angle_from_the_leaving_atom": 79}, {"atoms": "Si2–O5", "group": "OH", "length_ang": 1.738, "bond_order": 0.59, "charge": -0.86, "hydrogen_bonds_accepted": 2, "angle_from_the_leaving_atom": 176}, {"atoms": "Si2–H14", "group": "H", "length_ang": 1.466, "bond_order": 0.92, "charge": -0.16, "angle_from_the_leaving_atom": 81}, {"atoms": "Si2–H15", "group": "H", "length_ang": 1.48, "bond_order": 0.92, "charge": -0.15, "angle_from_the_leaving_atom": 75}]}, {"point": "intermediate 2", "what": "an intermediate with the bond broken and a new group on the centre", "molecules": "GeSiH₆O + GeH₃⁻ + H₃O⁺ + 5 H₂O", "free_energy_at_25_C_kJ_per_mol": {"ωB97M-V": 95.3, "PBE0-D3(BJ)": 89.1, "r²SCAN-D4": 83.7, "LC-ωPBE-D3(BJ)": 108.1, "ωB97M-V in C-PCM": 106.6}, "energy_without_thermal_terms_by_ωB97M-V_kJ_per_mol": 48.0, "centre": "Si2", "centre's_charge": 0.86, "centre's_neighbours": [{"atoms": "Si2–Ge3", "group": "GeH₃, which leaves", "length_ang": 4.303, "bond_order": 0, "charge": -0.34}, {"atoms": "Si2–Ge1", "group": "GeH₃", "length_ang": 2.386, "bond_order": 0.98, "charge": 0.21, "angle_from_the_leaving_atom": 148}, {"atoms": "Si2–O8", "group": "OH", "length_ang": 1.678, "bond_order": 0.72, "charge": -0.85, "hydrogen_bonds_accepted": 2, "angle_from_the_leaving_atom": 41}, {"atoms": "Si2–H14", "group": "H", "length_ang": 1.486, "bond_order": 0.92, "charge": -0.16, "angle_from_the_leaving_atom": 87}, {"atoms": "Si2–H15", "group": "H", "length_ang": 1.486, "bond_order": 0.92, "charge": -0.16, "angle_from_the_leaving_atom": 86}]}, {"point": "saddle 3", "what": "Between the two ends of its descents, H27 moves from O9 to O8 and H28 moves from O8 to Ge3.", "unstable_mode_per_cm": "1106i", "that_mode_mostly_changes": ["O8–H28", "Ge3–H28"], "free_energy_at_25_C_kJ_per_mol": {"ωB97M-V": 92.1, "PBE0-D3(BJ)": 81.4, "r²SCAN-D4": 70.1, "LC-ωPBE-D3(BJ)": 98.6, "ωB97M-V in C-PCM": 100.3}, "energy_without_thermal_terms_by_ωB97M-V_kJ_per_mol": 58.3, "note": "By ωB97M-V, with the thermal terms, it lies under a neighbouring minimum, and so is no barrier from that side.", "centre": "Si2", "centre's_charge": 0.87, "centre's_neighbours": [{"atoms": "Si2–Ge3", "group": "GeH₃, which leaves", "length_ang": 4.247, "bond_order": 0, "charge": -0.15}, {"atoms": "Si2–Ge1", "group": "GeH₃", "length_ang": 2.391, "bond_order": 0.97, "charge": 0.19, "angle_from_the_leaving_atom": 146}, {"atoms": "Si2–O8", "group": "OH", "length_ang": 1.655, "bond_order": 0.77, "charge": -0.91, "hydrogen_bonds_accepted": 2, "angle_from_the_leaving_atom": 37}, {"atoms": "Si2–H14", "group": "H", "length_ang": 1.49, "bond_order": 0.9, "charge": -0.17, "angle_from_the_leaving_atom": 92}, {"atoms": "Si2–H15", "group": "H", "length_ang": 1.489, "bond_order": 0.91, "charge": -0.17, "angle_from_the_leaving_atom": 87}], "other_changing_bonds": [{"atoms": "Ge3–H28", "length_ang": 1.881, "bond_order": 0.51}, {"atoms": "O8–H27", "length_ang": 1.525, "bond_order": 0.19}, {"atoms": "O8–H28", "length_ang": 1.215, "bond_order": 0.41}, {"atoms": "O9–H27", "length_ang": 1.03, "bond_order": 0.64}], "other_imaginary_modes_counted_as_real_per_cm": ["24i"]}, {"point": "the products' complex", "molecules": "GeSiH₆O + GeH₄ + 6 H₂O", "free_energy_at_25_C_kJ_per_mol": {"ωB97M-V": -30.8, "PBE0-D3(BJ)": -19.1, "r²SCAN-D4": -25.9, "LC-ωPBE-D3(BJ)": -27.8, "ωB97M-V in C-PCM": -25.5}, "energy_without_thermal_terms_by_ωB97M-V_kJ_per_mol": -66.9, "centre": "Si2", "centre's_charge": 0.89, "centre's_neighbours": [{"atoms": "Si2–Ge3", "group": "GeH₄, which leaves", "length_ang": 4.243, "bond_order": 0, "charge": 0.39}, {"atoms": "Si2–Ge1", "group": "GeH₃", "length_ang": 2.393, "bond_order": 0.96, "charge": 0.17}, {"atoms": "Si2–O8", "group": "OH", "length_ang": 1.657, "bond_order": 0.76, "charge": -0.9, "hydrogen_bonds_accepted": 1}, {"atoms": "Si2–H14", "group": "H", "length_ang": 1.484, "bond_order": 0.92, "charge": -0.16}, {"atoms": "Si2–H15", "group": "H", "length_ang": 1.49, "bond_order": 0.9, "charge": -0.17}], "imaginary_modes_counted_as_real_per_cm": ["56i", "39i"]}], "barrier": {"at_25_C_kJ_per_mol": {"ωB97M-V": 102.1, "PBE0-D3(BJ)": 100.3, "r²SCAN-D4": 97.3, "LC-ωPBE-D3(BJ)": 115.4, "ωB97M-V in C-PCM": 112.9}, "range_over_the_methods_kJ_per_mol": 18.1, "that_range_as_percent_of_ωB97M-V's_barrier": 18, "by_ωB97M-V_it_runs": "from the separate reactants to saddle 2", "its_parts_by_ωB97M-V_kJ_per_mol": {"energy_in_a_vacuum": 100.4, "the_continuum": -49.9, "zero_point_energy": 2.4, "thermal_enthalpy": -1.5, "minus_T_times_entropy": 50.7}, "the_same_rise_by_the_structures'_B3LYP-D4_kJ_per_mol": 114.4}, "rates": [{"celsius": 25, "barrier_by_ωB97M-V_kJ_per_mol": 102.1, "log10_of_the_rate_per_second_in_pure_water": {"ωB97M-V": -5.1, "PBE0-D3(BJ)": -4.8, "r²SCAN-D4": -4.2, "LC-ωPBE-D3(BJ)": -7.4, "ωB97M-V in C-PCM": -7.0}}, {"celsius": 80, "barrier_by_ωB97M-V_kJ_per_mol": 112.0, "log10_of_the_rate_per_second_in_pure_water": {"ωB97M-V": -3.7, "PBE0-D3(BJ)": -3.4, "r²SCAN-D4": -3.0, "LC-ωPBE-D3(BJ)": -5.7, "ωB97M-V in C-PCM": -5.3}}, {"celsius": 160, "barrier_by_ωB97M-V_kJ_per_mol": 126.4, "log10_of_the_rate_per_second_in_pure_water": {"ωB97M-V": -2.3, "PBE0-D3(BJ)": -2.1, "r²SCAN-D4": -1.7, "LC-ωPBE-D3(BJ)": -3.9, "ωB97M-V in C-PCM": -3.6}}], "net_reaction": {"about": "That bond's reaction with the neutral reagent, between separate molecules in the continuum with no explicit water, each at 1 mol/L but for water, which is pure. Against eight measured equilibria, ωB97M-V's net reactions are 28 kJ/mol (109%) too favourable for the four in which HF replaces a borate's OH, and 6 (47%) off on average for the rest.", "smiles": "O + [GeH3][SiH2][GeH3] >> O[SiH2][GeH3] + [GeH4]", "free_energy_at_25_C_kJ_per_mol": {"ωB97M-V": -59.7, "PBE0-D3(BJ)": -43.1, "r²SCAN-D4": -55.2, "LC-ωPBE-D3(BJ)": -50.8, "CCSD(T)": -54.7, "ωB97M-V in C-PCM": -63.8}, "energy_without_thermal_terms_by_ωB97M-V_kJ_per_mol": -42.2}, "starts_in_the_search": 9522, "series": ["Si–GeH₃, with H or GeH₃ on the centre, in which what changes is the number of GeH₃ groups on the centre", "Si(GeH₃)–GeH₃, with H or OH on the centre, in which what changes is the number of OH groups on the centre", "Si(GeH₃)–GeH₃, with H or F on the centre, in which what changes is the number of F groups on the centre", "MH₂ with two M′H₃ groups, one of which leaves, in which what changes is the elements M and M′", "SiH₂(GeH₃)–GeH₃ with each etchant"], "structures_ang": {"the separate cluster": ["Ge -1.961 -0.333 0.190", "Si 0.163 0.576 0.803", "Ge 1.845 -0.081 -0.761", "H -2.370 0.162 -1.212", "H -1.897 -1.874 0.157", "H -3.062 0.081 1.189", "H 0.534 0.108 2.167", "H 0.075 2.062 0.844", "H 1.973 -1.617 -0.805", "H 3.225 0.506 -0.394", "H 1.476 0.410 -2.177"], "the reactants' complex": ["Ge 2.892 0.130 1.260", "Si 0.571 -0.283 1.637", "Ge 0.145 -2.564 2.202", "O -1.838 2.749 1.101", "O -0.427 -2.718 -1.602", "O 0.570 3.183 -0.164", "O 1.367 -0.807 -2.334", "O -2.624 -1.571 -0.440", "O -2.497 1.081 -1.051", "O -0.019 1.506 -2.267", "H 3.401 -0.694 0.056", "H 3.146 1.623 0.951", "H 3.739 -0.255 2.490", "H -0.183 0.074 0.414", "H 0.094 0.586 2.746", "H -1.373 -2.850 2.224", "H 0.795 -3.523 1.182", "H 0.716 -2.898 3.596", "H -0.947 2.957 0.727", "H -2.314 3.593 1.099", "H -0.033 -3.288 -0.923", "H 0.737 -1.514 -2.036", "H 1.374 2.866 0.276", "H 0.445 2.579 -0.936", "H 0.515 0.666 -2.312", "H 2.078 -0.806 -1.674", "H -1.216 -2.308 -1.162", "H -2.522 -1.670 0.519", "H -2.578 -0.593 -0.609", "H -2.372 1.652 -0.258", "H -1.660 1.203 -1.554", "H 0.018 1.891 -3.155"], "saddle 1": ["Ge 0.679 0.654 3.040", "Si 0.402 -1.082 1.154", "Ge 2.769 -1.401 1.023", "O -2.239 2.116 0.781", "O 0.002 -2.192 -0.332", "O 0.254 2.924 -0.047", "O 1.266 -1.081 -2.456", "O -2.295 -1.721 -1.240", "O -2.395 0.688 -1.497", "O 0.077 1.337 -2.331", "H 1.358 0.317 4.419", "H 1.442 1.978 2.648", "H -0.697 1.254 3.521", "H -0.240 0.006 0.380", "H -0.384 -1.951 2.073", "H 3.246 -2.509 0.046", "H 3.459 -0.090 0.572", "H 3.364 -1.744 2.411", "H -1.332 2.456 0.569", "H -2.117 1.593 1.590", "H 0.191 -3.136 -0.208", "H 1.033 -1.559 -3.266", "H 0.895 2.569 0.590", "H 0.318 2.340 -0.838", "H 0.554 0.467 -2.424", "H 0.814 -1.573 -1.720", "H -1.352 -1.973 -0.845", "H -2.966 -2.021 -0.605", "H -2.359 -0.563 -1.335", "H -2.422 1.149 -0.611", "H -1.512 0.949 -1.883", "H 0.191 1.798 -3.176"], "intermediate 1": ["Ge 0.205 -1.229 2.653", "Si 1.470 -0.344 0.822", "Ge 1.735 1.891 2.104", "O 1.903 -1.267 -2.886", "O 1.212 -1.844 -0.294", "O -1.755 1.948 0.477", "O -2.691 -0.635 0.450", "O -1.147 -1.992 -1.123", "O -0.740 -0.539 -3.185", "O -1.116 2.008 -2.240", "H -0.491 -2.591 2.388", "H 1.122 -1.431 3.886", "H -0.902 -0.245 3.105", "H 2.944 -0.547 0.835", "H 0.825 0.458 -0.250", "H 2.704 2.953 1.463", "H 0.395 2.732 2.144", "H 2.155 1.974 3.617", "H 2.565 -0.559 -2.874", "H 1.757 -1.498 -1.933", "H 1.569 -2.679 0.050", "H -1.747 -1.478 -0.476", "H -2.444 2.594 0.700", "H -1.006 2.167 1.064", "H -0.314 2.543 -2.340", "H -2.344 0.288 0.532", "H -0.166 -1.993 -0.727", "H -2.708 -0.984 1.355", "H -1.070 -1.415 -1.978", "H -0.853 0.392 -2.865", "H 0.237 -0.692 -3.205", "H -1.302 2.011 -1.272"], "saddle 2": ["Ge -0.807 -1.590 2.266", "Si 0.919 -1.126 0.688", "Ge 1.580 0.951 2.958", "O -2.070 1.775 0.389", "O 0.653 -2.225 -0.631", "O 0.525 2.654 0.017", "O 1.493 -0.947 -2.953", "O -1.858 -1.936 -1.679", "O -2.043 0.619 -1.907", "O 0.260 1.464 -2.549", "H -1.818 -0.426 2.371", "H -1.622 -2.847 1.858", "H -0.257 -1.846 3.684", "H 0.776 0.112 -0.084", "H 2.289 -1.460 1.135", "H 0.572 1.468 4.081", "H 2.514 0.116 3.942", "H 2.492 2.265 2.951", "H -1.163 2.167 0.343", "H -2.031 1.138 1.122", "H 0.862 -3.161 -0.481", "H 1.262 -1.493 -2.166", "H 0.777 3.573 0.197", "H 0.989 2.121 0.696", "H 0.804 0.643 -2.658", "H 2.461 -0.953 -2.990", "H -1.912 -2.369 -2.545", "H -0.946 -2.126 -1.342", "H -1.983 -0.402 -1.820", "H -2.137 1.018 -0.966", "H -1.110 0.954 -2.232", "H 0.531 1.870 -1.696"], "intermediate 2": ["Ge -0.364 -2.158 -2.810", "Si -1.365 -2.274 -0.647", "Ge -1.925 -0.485 3.226", "O -0.275 3.110 0.990", "O 1.763 -0.413 0.761", "O 0.744 1.544 -2.722", "O 2.852 0.245 -1.671", "O -0.905 -0.896 0.192", "O -0.973 1.509 -0.855", "O 1.150 1.540 2.638", "H 1.171 -2.063 -2.701", "H -0.875 -0.929 -3.588", "H -0.717 -3.424 -3.618", "H -2.847 -2.333 -0.744", "H -0.902 -3.477 0.092", "H -0.902 0.367 4.120", "H -3.210 0.362 3.639", "H -2.129 -1.633 4.311", "H -0.675 2.176 -0.118", "H 0.287 2.582 1.626", "H 0.832 -0.660 0.548", "H 2.155 -1.208 1.155", "H 1.546 1.058 -2.380", "H 0.402 0.994 -3.444", "H 2.961 -0.588 -2.158", "H 2.506 -0.027 -0.785", "H -0.962 0.583 -0.454", "H -1.275 -0.791 1.154", "H 0.297 3.823 0.663", "H -0.270 1.525 -1.621", "H 1.439 0.831 2.015", "H 0.463 1.112 3.185"], "saddle 3": ["Ge 0.218 -2.573 -2.515", "Si -1.194 -2.329 -0.601", "Ge -2.137 0.030 2.802", "O -0.624 3.061 0.869", "O 1.696 -0.340 0.896", "O 0.984 1.525 -2.681", "O 2.926 0.062 -1.518", "O -0.847 -0.895 0.150", "O -0.953 1.372 -1.021", "O 1.128 1.819 2.513", "H -0.153 -3.833 -3.329", "H 1.701 -2.702 -2.105", "H 0.095 -1.353 -3.452", "H -2.621 -2.371 -1.026", "H -0.978 -3.465 0.338", "H -1.117 0.405 3.953", "H -2.929 1.395 2.724", "H -3.167 -0.819 3.645", "H -1.459 3.123 1.360", "H 0.018 2.638 1.505", "H 0.775 -0.608 0.635", "H 2.053 -1.094 1.391", "H 1.726 0.978 -2.299", "H 0.726 1.067 -3.496", "H 2.949 -0.806 -1.952", "H 2.530 -0.117 -0.628", "H -0.912 0.441 -0.582", "H -1.394 -0.606 1.195", "H -0.818 2.067 -0.271", "H -0.172 1.443 -1.691", "H 1.381 1.031 1.971", "H 0.571 1.452 3.220"], "the products' complex": ["Ge -1.511 0.769 -2.816", "Si -1.582 2.101 -0.828", "Ge -3.125 -1.447 0.913", "O 1.918 -0.816 -2.312", "O 0.766 -2.295 -0.324", "O -0.299 0.696 2.626", "O 1.584 -1.146 2.043", "O -0.280 1.845 0.164", "O 2.107 1.501 -0.849", "O 3.605 0.547 1.270", "H -0.351 1.206 -3.735", "H -1.342 -0.732 -2.514", "H -2.827 0.952 -3.605", "H -2.789 1.783 -0.025", "H -1.663 3.535 -1.225", "H -4.370 -1.048 0.102", "H -3.151 -0.735 2.278", "H -3.111 -2.971 1.129", "H 2.681 1.229 -0.092", "H 2.788 -1.205 -2.486", "H 1.047 -1.910 0.542", "H -0.193 -2.150 -0.355", "H -0.348 1.134 1.740", "H -1.178 0.310 2.763", "H 0.862 -0.521 2.328", "H 1.721 -1.751 2.788", "H 0.640 1.722 -0.238", "H -1.865 -1.023 0.145", "H 1.514 -1.392 -1.613", "H 2.067 0.698 -1.424", "H 3.755 1.193 1.977", "H 2.931 -0.079 1.633"]}, "run_times": ["search by a learned potential (OrbMol-v2) plus a model of solvation (32 atoms): 896 s on 32 vCPUs (AMD EPYC).", "convergence of saddles, with the descents to their ends, by B3LYP-D4 in C-PCM water, in PySCF, 3 runs (32 atoms): 1,068 to 1,595 s each on 16 vCPUs (AMD EPYC, Intel Xeon).", "relaxation of the lowest candidates by B3LYP-D4 in C-PCM water, in PySCF, 5 runs (32 atoms): 68 to 1,521 s each on 16 vCPUs (AMD EPYC, Intel Xeon).", "vibrations by B3LYP-D4 in C-PCM water, in PySCF, 7 runs (32 atoms): 712 to 1,200 s each on 32 vCPUs (AMD EPYC, Intel Xeon).", "search by a learned potential (OrbMol-v2) plus a model of solvation, 2 runs (11 to 21 atoms): 15 to 900 s each on 16 vCPUs (AMD EPYC, Intel Xeon).", "relaxation of the lowest candidates by B3LYP-D4 in C-PCM water, in PySCF, 5 runs (3 to 21 atoms): 17 to 242 s each on 4 vCPUs (AMD EPYC).", "vibrations by B3LYP-D4 in C-PCM water, in PySCF, 4 runs (3 to 11 atoms): 7 to 201 s each on 4 vCPUs (AMD EPYC).", "vibrations by B3LYP-D4 in C-PCM water, in PySCF (21 atoms): 243 s on 16 vCPUs (AMD EPYC).", "search by a learned potential (OrbMol-v2) plus a model of solvation, 3 runs (3 to 9 atoms): 10 to 30 s each on 4 vCPUs (AMD EPYC).", "def2-TZVPD single points in PySCF, in four functionals in SMD water, and in ωB97M-V also in C-PCM and a vacuum, 7 runs (32 atoms): 675 to 780 s each on 8 vCPUs (AMD EPYC, Intel Xeon).", "def2-TZVPD single points in PySCF, in four functionals in SMD water, and in ωB97M-V also in C-PCM and a vacuum, 5 runs (3 to 21 atoms): 18 to 243 s each on 4 vCPUs (AMD EPYC, Intel Xeon)."]}